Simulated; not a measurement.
{"formula": "MgGaVO4", "space_group": "Imma", "property": "refractive index and optical absorption", "method": {"name": "r²SCAN+U by independent particles, moved to HSE06's gap, without excitons, local fields, phonons or spin–orbit coupling", "program": "dft", "known_error": "We have no test on magnets, and in our tests on 54 other crystals with direct gaps over 1.2 eV, it missed the refractive index measured below the gap by 3% on average."}, "notes": ["The onsets share the error of HSE06's gap. In our tests on seven magnetic oxides of Ti or V, HSE06's gap was 0.9 to 2.2 eV wider than the measured one.", "The remaining notes are on the crystal's structure and ground state.", "In our tests on oxides, the gap in r²SCAN with a U missed measured ones by 0.5 eV on average, and was about as often too wide as too narrow.", "r²SCAN+U can choose the wrong magnetic order, or give one to a crystal that really has none."], "caution": "Some of these results are doubtful; see the notes after them.", "structure": {"cell": {"a": 5.899, "b": 5.883, "c": 8.304}, "sites": [["Mg", "4c", 0.25, 0.25, 0.25], ["Ga", "4e", 0, 0.25, 0.6313], ["V", "4a", 0, 0, 0], ["O", "8h", 0, 0.0076, 0.238], ["O", "8i", 0.2418, 0.25, 0.0015]], "relaxed_in": "r²SCAN+U (U = 1 eV on V)", "starting_structure": "a calculated one from the Alexandria database"}, "values": {"refractive_index_at_long_wavelengths": 1.91, "electronic_permittivity": 3.66, "refractive_index_at_589_nm": 1.95, "refractive_index_at_589_nm_by_polarisation": {"along a": 1.91, "along b": 1.95, "along c": 1.99}, "birefringence_at_long_wavelengths": 0.073, "birefringence_at_589_nm": 0.081, "abbe_number": 34, "onset_of_direct_absorption_at_1_per_μm_eV": 3.32, "onset_above_band_gap_eV": 0.29, "onset_of_direct_absorption_at_10_per_μm_eV": 5.34, "direct_absorption_at_589_nm_per_μm": 0, "efficiency_of_an_ideal_solar_cell_0.5_μm_thick_by_direct_absorption_percent": 1.6}, "ground_state": {"method": "r²SCAN+U", "program": "dft", "energy_above_hull_meV_per_atom": 0, "magnetic_order": "antiferromagnetic"}, "notes_on_the_results": {"notes": ["Every transition is moved up by 1.67 eV, which makes the least direct gap 3.28 eV, as in HSE06. The band gap in HSE06 is 3.03 eV, and without phonons nothing is absorbed between the two.", "The transition across r²SCAN+U's least direct gap is forbidden or nearly so: its Kane energy 2|p|²/m is under 0.01 eV. No transition at that point up to 3.0 eV higher has a mean Kane energy of 1 eV.", "Some polarisation reaches 1 per μm at 3.30 eV, and each has done so by 4.56 eV. But they don't all reach it at once until 4.72 eV. By axis, it is first reached at 3.32 eV along a, 3.33 eV along b and 3.31 eV along c.", "Up to 10 eV, the mean ε₂, smoothed, has peaks of 0.21 at 3.5 eV, 2.0 at 5.9 eV and 5.0 at 9.3 eV.", "Sunlight (AM1.5G) offers 1.7 mA/cm² above the band gap of 3.03 eV, of which a film 500 nm thick on a mirror, with no reflection at its front, absorbs 0.7 by direct transitions. With only the radiative loss of a perfect absorber with that gap, a film's efficiency would be 1.6%. That is as uncertain as the absorption near the edge.", "The shift exceeds the gap that it corrects, so the strength of the absorption near the edge is uncertain. Where that absorption is strong, the index is uncertain too, even at long wavelengths. In a magnet one shift for all transitions is crude, and those within an ion's own shell, which colour many such crystals, are missing.", "The order of its spins splits polarisations that the given structure makes alike, so the spread of the onsets is unsure, and the birefringence may owe something to that order."]}, "run_times": {"this_property": ["HSE06 single point with band energies (28 atoms, 24 k-points, bands at 4 k-points, spin-polarised): 77 s on 16 vCPUs (AMD EPYC).", "r²SCAN+U single point with independent-particle optics, 2 runs (28 atoms, 192 k-points, spin-polarised): 1.8 min (1 k-point for the optics, 57 empty bands) and 39 min (90 empty bands) on 16 vCPUs (AMD EPYC).", "Together these used 11 vCPU-hours."]}}